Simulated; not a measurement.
{"formula": "Ba2InSbSe5", "space_group": "Cmc2_1", "property": "self-trapping of a carrier as a small polaron", "of": {"carrier": "electron"}, "method": {"name": "r²SCAN+rVV10 supercell at one k-point, searched from several distortions in PBEsol, with the carrier's self-interaction avoided by taking its energy from an orbital of the distorted, neutral cell and its forces from a run with a twentieth of it", "program": "VASP 6.6.1, with our DFT code for the permittivities", "known_error": "In 34 cases in oxides and halides, of which only three were free holes, it agreed with measurement on whether a carrier traps itself."}, "notes": ["A starting distortion around a single atom was calculated for Sb and In, and for no other element.", "Only a few of the crystal's bonds and sites were distorted, so a trap elsewhere isn't ruled out.", "The values leave out spin–orbit coupling.", "The remaining notes are on the crystal's structure and ground state.", "Without spin–orbit coupling, a narrow gap in r²SCAN+rVV10 of a compound of Sb, Te, Hg or Tl can be too wide as well as too narrow."], "caution": "Some of these results are doubtful; see the notes after them.", "values": {"trapping_energy_eV": 0.0}, "structure": {"cell": {"a": 4.304, "b": 19.022, "c": 13.157}, "sites": [["Ba", "4a", 0, 0.1134, 0], ["Ba", "4a", 0, 0.1297, 0.3788], ["In", "4a", 0, 0.4393, 0.2418], ["Sb", "4a", 0, 0.218, 0.6658], ["Se", "4a", 0, 0.0439, 0.6306], ["Se", "4a", 0, 0.2836, 0.0252], ["Se", "4a", 0, 0.3104, 0.3213], ["Se", "4a", 0, 0.3545, 0.687], ["Se", "4a", 0, 0.4963, 0.9121]], "relaxed_in": "r²SCAN+rVV10", "starting_structure": "a measured one from the Crystallography Open Database"}, "ground_state": {"method": "r²SCAN+rVV10", "program": "our DFT code", "energy_above_hull_meV_per_atom": 0, "magnetic_order": "none"}, "notes_on_the_results": {"notes": ["By its imaginary polar vibration the perfect crystal would distort at 0 K, and these numbers are for the undistorted form.", "The supercell has 54 atoms, and its images lie 11.5 Å apart. In that cell, at one mean-value k-point, away from Γ, VASP relaxed three starting distortions with PBEsol, in which none bound the electron, and then the likeliest of them with r²SCAN+rVV10. In r²SCAN+rVV10, at that k-point, the undistorted cell's lowest empty orbital is 42% on Se, 33% on Sb, 18% on In and 7% on Ba, counting only what lies within spheres about the atoms, which would miss much of it if it is s-like.", "No self-trapped electron was found. From the likeliest starting structure it spread too far to count as localised in both functionals, even when the forces that it exerts on the atoms were artificially increased. So the trapping energy is given as 0. A large polaron, wider than the cell, isn't ruled out."]}, "run_times": {"this_property": ["Our DFT code, r²SCAN single point, 2 runs (18 atoms): 50 s (20 k-points) and 2.4 min (80 k-points) on 4 vCPUs (Intel Xeon).", "Our DFT code, r²SCAN single point with band energies, 2 runs (18 atoms, 20 k-points): 12 s (bands at 21 k-points) and 18 s (bands at 49 k-points) on 16 vCPUs (AMD EPYC).", "Our DFT code, r²SCAN single point with band energies (18 atoms, 20 k-points, bands at 17 k-points): 2.0 min on 4 vCPUs (Intel Xeon).", "Our DFT code, r²SCAN DFPT Γ-point phonons, permittivity and Born charges with their ground state (18 atoms, 40 k-points, further k-points of its own for the field's response): 3.2 min on 16 vCPUs (AMD EPYC).", "Our DFT code, r²SCAN DFPT Γ-point phonons with their ground state (18 atoms, 120 k-points): 3.2 min on 16 vCPUs (AMD EPYC).", "pydefect, finite-size charge corrections: 3 s on 4 vCPUs (Intel Xeon)."]}}